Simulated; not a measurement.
{"series": "A molecule breaks one of a surface atom's bonds (the etchant: CHF₃; the proton's relay: none; the atom's end groups: F₃; the atom's bonds to the solid: 1; the earlier steps: 1 × HF; the kind of bond: one to the solid)", "what_changes": "the surface and its site", "about": "These values are gathered from the members' own records, and the series may have further members that aren't given here. A pair of members is compared in the methods that have both. The methods disagree on it if two put it in opposite orders, each by more than any stated margin, and it's otherwise too close to tell if one is within that margin. Signs are counted likewise. A percentage is null where the mean size is within the margin. Agreement between methods doesn't show that they're right.", "quantities": [{"quantity": "the reaction energy, in eV", "methods_and_checks": [{"for": ["amorphous SiO₂ with 4.1 F per nm²; site 2; (*O)SiF₃; bond to *O (a back bond)"], "about": "Plane-wave PAW DFT on slabs in VASP 6.6.1, with no zero-point terms. A learned potential proposed the structures, r²SCAN+rVV10 converged them, and any other method is a single point on those. Where 17 saddles from the same search were set against experiments, mostly for small molecules on silicon and metals, r²SCAN+rVV10's energy from the gas was off by 0.38 eV on average (70% of their mean size), and too low in 16. Against seven measured activation energies of eliminations from silanes, halodisilanes and germanes in the gas, r²SCAN+rVV10 with zero-point terms was off by 0.18 eV on average (8%), and missed our mark on the changes between like reactions (0.28 eV off, or about 100% of their mean size). On those molecules ωB97M-V (7%) and CCSD(T) (5%) met our marks. The highest step of one atom's removal didn't predict the measured activation energies of eight whole etches of Si and SiO₂, and missed our mark. Three of those, all by halogens or their atoms, had a stage for which no path to a stable product was found, and the other five were off by 0.8 eV on average (about 80%). These checks, and any counts of repeated searches, are from calculations in our DFT code, another code. The quickest 26 of 28 steps that were searched afresh in both codes had the same sort of outcome, though in one a search found only a part of the path. Their r²SCAN+rVV10 barriers and other energies differed by a mean 0.018 eV (under 2%), and by at most 0.05 eV but for two reaction energies (0.13 and 0.28 eV), whose searches probably found different products. The other 2 weren't compared. RPBE has no dispersion term, so can put a state that dispersion binds, as it does a large adsorbed molecule, far too high. The methods' agreement is therefore also counted without it. A value “on a cluster” is a hybrid's on the slab, corrected to the named method on a cluster that is cut from it, and so isn't independent of that hybrid's."}, {"for": ["α-quartz SiO₂(0001) with 9.7 F per nm²; site 1; (*O)SiF₃; bond to *O (a back bond)", "α-quartz SiO₂(0001) with 9.7 geminal silanols per nm²; site 1; (*O)SiF₃; bond to *O (a back bond)"], "about": "Plane-wave PAW DFT on slabs in VASP 6.6.1, with no zero-point terms. A learned potential proposed the structures, r²SCAN+rVV10 converged them, and any other method is a single point on those. Where 17 saddles from the same search were set against experiments, mostly for small molecules on silicon and metals, r²SCAN+rVV10's energy from the gas was off by 0.38 eV on average (70% of their mean size), and too low in 16. Against seven measured activation energies of eliminations from silanes, halodisilanes and germanes in the gas, r²SCAN+rVV10 with zero-point terms was off by 0.18 eV on average (8%), and missed our mark on the changes between like reactions (0.28 eV off, or about 100% of their mean size). On those molecules ωB97M-V (7%) and CCSD(T) (5%) met our marks. The highest step of one atom's removal didn't predict the measured activation energies of eight whole etches of Si and SiO₂, and missed our mark. Three of those, all by halogens or their atoms, had a stage for which no path to a stable product was found, and the other five were off by 0.8 eV on average (about 80%). These checks, and any counts of repeated searches, are from calculations in our DFT code, another code. The quickest 26 of 28 steps that were searched afresh in both codes had the same sort of outcome, though in one a search found only a part of the path. Their r²SCAN+rVV10 barriers and other energies differed by a mean 0.018 eV (under 2%), and by at most 0.05 eV but for two reaction energies (0.13 and 0.28 eV), whose searches probably found different products. The other 2 weren't compared. RPBE has no dispersion term, so can put a state that dispersion binds, as it does a large adsorbed molecule, far too high. The methods' agreement is therefore also counted without it."}], "members": [{"member": "amorphous SiO₂ with 4.1 F per nm²; site 2; (*O)SiF₃; bond to *O (a back bond)", "note": "Its own record lists a doubt. It's to the lowest product found. The path's own is -0.02 eV in r²SCAN+rVV10. r²SCAN+rVV10 chose that product, and in RPBE the record's other one is lower.", "r²SCAN+rVV10": -0.16, "HSE06-D3(BJ)": -0.01}, {"member": "α-quartz SiO₂(0001) with 9.7 F per nm²; site 1; (*O)SiF₃; bond to *O (a back bond)", "note": "Its own record lists a doubt.", "r²SCAN+rVV10": 0.07, "rev-vdW-DF2": 0.0, "RPBE": -0.13}, {"member": "α-quartz SiO₂(0001) with 9.7 geminal silanols per nm²; site 1; (*O)SiF₃; bond to *O (a back bond)", "r²SCAN+rVV10": 0.05, "rev-vdW-DF2": -0.01, "RPBE": -0.29}]}]}